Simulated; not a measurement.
{"formula": "Sc3IrO6", "space_group": "R-3", "property": "orbital make-up of the electronic states", "method": {"name": "r²SCAN, with Löwdin's projections of the states", "program": "our DFT code", "known_error": "In our tests on 61 crystals, our DFT code and VASP agreed within 0.05 eV on a centre and 1 point on a share nine times in ten, but another choice of orbitals often changes a share by 10 to 60% of itself, and typically moves a centre by 0.1 eV, or by 0.3 for an early metal's d and 0.7 for a metal's p."}, "notes": ["Our DFT code projects the states on free atoms' orbitals, made orthogonal by Löwdin's method, and our own script averages over energy, so counts and shares are approximate.", "A shell's centre is the mean energy of the middle 80% of its filled states, over all its element's atoms, and its marks are the means around their 10% and 90% points. Its count includes its share of the bonds, so a formally empty shell has one too.", "What a shell has below the lowest energy that is counted, as in the 2s bands of N, O and F, is left out, so its count can be short.", "Energies are from the valence-band top, and states are counted down to −12 eV. A shell may have gaps between its marks, so its centre is a mean and needn't be a level. Weight in a distant band can pull a mark far out, and the centre too.", "The shares of the highest filled and the lowest empty state are means over any states that are degenerate with them. Those within 0.3 eV can differ, since a flatter band nearby can outweigh that state.", "The rest of the states lies in shells that aren't named, such as most elements' outer s, or in no orbital, as between the atoms. Most metals' empty p shells aren't projected on, so their neighbours' counts and shares take in part of that weight.", "The d shell of Sc is wide enough to take in part of the neighbours' states, so its weight in the filled states can be too high.", "These states are calculated without spin–orbit coupling, which would split Ir 5d.", "The remaining notes are on the crystal's structure and ground state.", "In our tests on compounds of Rh, Ir, Pd, Pt or Au with oxygen or a halogen, the gap in r²SCAN was typically 30 to 50% narrower than HSE06's, which may itself be too wide.", "With spin–orbit coupling a gap in r²SCAN is usually too narrow, so it needn't be nearer the real one than the gap without."], "structure": {"cell": {"a": 8.851, "c": 10.367}, "sites": [["Sc", "18f", 0.0425, 0.2665, 0.2057], ["Ir", "3a", 0, 0, 0], ["Ir", "3b", 0, 0, 0.5], ["O", "18f", 0.0212, 0.2148, 0.4011], ["O", "18f", 0.0275, 0.1861, 0.8694]], "relaxed_in": "r²SCAN", "starting_structure": "a calculated one from the Alexandria database"}, "values": {"filled_shells": {"Sc 3d": {"electrons_per_atom": 1.2, "centre_eV": -4.57, "lower_mark_eV": -6.3, "upper_mark_eV": -1.9}, "Ir 5d": {"electrons_per_atom": 7.1, "centre_eV": -2.28, "lower_mark_eV": -6.2, "upper_mark_eV": -0.1}, "O 2p": {"electrons_per_atom": 5.0, "centre_eV": -4.31, "lower_mark_eV": -6.2, "upper_mark_eV": -2.4}}, "shares_within_0.3_eV_of_the_valence_band_top_percent": {"Ir 5d": 68, "O 2p": 26, "Sc 3d": 4, "the rest": 2}, "shares_within_0.3_eV_of_the_conduction_band_bottom_percent": {"Sc 3d": 40, "Ir 5d": 39, "O 2p": 13, "the rest": 8}, "shares_of_the_highest_filled_state_percent": {"Ir 5d": 64, "O 2p": 31, "Sc 3d": 3, "the rest": 2}, "shares_of_the_lowest_empty_state_percent": {"Ir 5d": 44, "Sc 3d": 38, "O 2p": 11, "the rest": 7}}, "ground_state": {"method": "r²SCAN", "program": "our DFT code", "energy_above_hull_meV_per_atom": 74, "magnetic_order": "none"}, "run_times": {"this_property": ["Our DFT code, r²SCAN single point with density of states (20 atoms, 4×4×4 k-mesh, 9×9×9 k-mesh for the density of states): 13 s on 16 vCPUs (AMD EPYC)."]}}